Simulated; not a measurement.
{"formula": "Y4ZrCo5", "space_group": "P4/mmm", "property": "orbital make-up of the electronic states", "method": {"name": "r²SCAN, with Löwdin's projections of the states", "program": "our DFT code", "known_error": "In our tests on 61 crystals, our DFT code and VASP agreed within 0.05 eV on a centre and 1 point on a share nine times in ten, but another choice of orbitals often changes a share by 10 to 60% of itself, and typically moves a centre by 0.1 eV, or by 0.3 for an early metal's d and 0.7 for a metal's p."}, "notes": ["Our DFT code projects the states on free atoms' orbitals, made orthogonal by Löwdin's method, and our own script averages over energy, so counts and shares are approximate.", "A shell's centre is the mean energy of the middle 80% of its filled states, over all its element's atoms, and its marks are the means around their 10% and 90% points. Its count includes its share of the bonds, so a formally empty shell has one too.", "Energies are from the Fermi level, and states are counted down to −12 eV, or −17 for Y 4d and Zr 4d. A shell may have gaps between its marks, so its centre is a mean and needn't be a level. Weight in a distant band can pull a mark far out, and the centre too.", "Densities of states are of both spins, and are converged to about 5%, except beside narrow peaks and in dips. Those at the Fermi level are averaged over about 0.1 eV, so beside a steep edge they take in its tail.", "The rest of the states lies in shells that aren't named, such as most elements' outer s, or in no orbital, as between the atoms. Most metals' empty p shells aren't projected on, so their neighbours' counts and shares take in part of that weight.", "The d shell of Y is wide enough to take in part of the neighbours' states, so its weight in the filled states and at the Fermi level can be too high.", "The remaining notes are on the crystal's structure and ground state.", "r²SCAN puts the magnetic metals Cr, Fe and Co too low in energy beside many of their compounds, so one that has been made can seem unstable, most of all where that element is among its competing phases.", "r²SCAN can give a metal moments that are too large, or that the real one lacks, and can choose the wrong order."], "structure": {"cell": {"a": 3.338, "c": 16.842}, "sites": [["Y", "2g", 0, 0, 0.1974], ["Y", "2g", 0, 0, 0.399], ["Zr", "1a", 0, 0, 0], ["Co", "1d", 0.5, 0.5, 0.5], ["Co", "2h", 0.5, 0.5, 0.0846], ["Co", "2h", 0.5, 0.5, 0.2965]], "relaxed_in": "r²SCAN", "starting_structure": "a guess, made by putting other elements into a known structure and scaling its cell"}, "values": {"filled_shells": {"Y 4d": {"electrons_per_atom": 2.3, "centre_eV": -1.75, "lower_mark_eV": -3.4, "upper_mark_eV": -0.5}, "Zr 4d": {"electrons_per_atom": 3.2, "centre_eV": -2.1, "lower_mark_eV": -3.8, "upper_mark_eV": -0.6}, "Co 3d": {"electrons_per_atom": 7.8, "centre_eV": -1.75, "lower_mark_eV": -2.9, "upper_mark_eV": -0.8}}, "states_at_the_fermi_level_per_eV_per_atom": 0.43, "mean_states_per_eV_per_atom_in_ranges_from_the_fermi_level": {"−1.5 to 0 eV": 1.53, "−0.3 to 0 eV": 0.44, "0 to 0.3 eV": 0.45, "0 to 1.5 eV": 0.51}, "shares_at_the_fermi_level_percent": {"Y 4d": 36, "Co 3d": 25, "Zr 4d": 9, "the rest": 29}, "states_at_the_fermi_level_per_eV_per_atom_of_its_element": {"Y 4d": 0.39, "Zr 4d": 0.4, "Co 3d": 0.21}}, "ground_state": {"method": "r²SCAN", "program": "our DFT code", "energy_above_hull_meV_per_atom": 17, "magnetic_order": "antiferromagnetic"}, "notes_on_the_results": {"notes": ["Within 1.5 eV of the Fermi level the density of states, per eV and atom and averaged over about 0.1 eV, is highest (2.60) at the lower end of that range. Within 1.5 eV of the Fermi level it is lowest (0.41) at +0.30 eV."]}, "run_times": {"this_property": ["Our DFT code, r²SCAN single point with density of states (20 atoms, 363 k-points, 1,200-point k-mesh for the density of states, spin-polarised): 68 s on 16 vCPUs (AMD EPYC)."]}}